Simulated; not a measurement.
{"formula": "Cu3PS4", "space_group": "Pmn2_1", "property": "an insulator's quasiparticle gap, as photoemission measures it", "method": {"name": "G₀W₀, starting from the crystal as relaxed in r²SCAN", "program": "dft", "settings": {"start": "r²SCAN"}, "as_run": ["G₀W₀ from r²SCAN, by the DFT code, on the structure that r²SCAN relaxed in the DFT code, with the screening's full dependence on frequency and without spin–orbit coupling or phonons."], "by_quantity": ["band gap, least direct gap: G₀W₀ from r²SCAN"], "in_general": "One step of many-body perturbation theory corrects a starting functional's band edges for screened exchange and correlation. Excitons, phonons and spin–orbit coupling, which usually lower absorption edges, are left out. Started from r²SCAN it averaged 0.1 eV above 24 simple solids' measured gaps, and started from HSE06 0.3, scattering by 0.2. Those tests extrapolated the basis, where this calculation takes the DFT code's correction for it, and their errors needn't hold where compact d or f levels form a band edge. The DFT code calculates the quasiparticle levels. Our own scripts extrapolate them in k-points, apply the DFT code's correction for the incomplete basis, interpolate the corrections onto the crystal's denser bands, and for heavy atoms may estimate spin–orbit coupling from its effect in r²SCAN."}, "notes": ["G₀W₀ from r²SCAN, by the DFT code, on the structure that r²SCAN relaxed in the DFT code, with the screening's full dependence on frequency and without spin–orbit coupling or phonons."], "caution": "Some of these results are doubtful; see the notes after them.", "values": {"band_gap_by_G₀W₀_from_r²SCAN_in_eV": 2.23, "least_direct_gap_by_G₀W₀_from_r²SCAN_in_eV": 2.23, "excess_of_the_least_direct_gap_over_the_band_gap_by_G₀W₀_from_r²SCAN_in_eV": 0}, "structure": {"cell": {"a": 7.22, "b": 6.291, "c": 6.038}, "sites": [["Cu", "2a", 0, 0.1514, 0], ["Cu", "4b", 0.2471, 0.3248, 0.4924], ["P", "2a", 0, 0.8256, 0.5027], ["S", "2a", 0, 0.1355, 0.6231], ["S", "2a", 0, 0.8213, 0.158], ["S", "4b", 0.2372, 0.668, 0.6183]], "relaxed_in": "r²SCAN", "starting_structure": "a measured one from the Crystallography Open Database"}, "notes_on_the_results": {"notes": ["Band gap by G₀W₀: 2.23 eV, direct, at Γ. Other k-points, in another valley or along a flat band, lie so near an edge in energy that whether the gap is direct is too close to tell. Taken at face value, the conduction band is about as high at a point near k = (0, 0, 0.4) as at Γ. In r²SCAN the valence-band top lies elsewhere, at the zone-boundary point k = (0, 0.5, 0). G₀W₀ puts the band there 0.05 eV below its own top. In r²SCAN the conduction-band bottom is at a point near k = (0, 0, 0.4), where G₀W₀'s band is too near its own bottom to tell which is lower. Here k is in the reciprocal axes of the conventional cell.", "In r²SCAN, G₀W₀'s two edge states lie 1.45 eV apart. With bare exact exchange in place of r²SCAN's exchange and correlation they would lie 10.3 eV apart, so screening takes back 8.1 eV. The quasiparticles' weights Z are 0.72 at the top and 0.77 at the bottom.", "Convergence: 27 k-points, with the screening and the empty bands cut off at 100 eV, give an unconverged 1.88 eV between the final edge states. Extrapolating the mesh, from 8 and 27 points, changes that by +0.02 eV. The DFT code's own correction for the incomplete basis, taken from two further runs on that finer mesh, one without it and one with it and with the program's own choice of bands and screening cutoff, changes those states' separation by +0.33 eV. The numerical error is about ±0.25 eV, mostly from the basis. That error's share from the basis isn't measured for this crystal, but is taken as 40% of the correction, and at least 0.25 eV.", "The compact d levels of Cu converge very slowly with the basis in GW, so where they form a band edge, the gap rests on the DFT code's correction for that basis, and may be off by a few tenths of an eV. Spin–orbit coupling changes r²SCAN's gap by under 0.02 eV."], "on_the_method": {"caveats": ["The compact d levels of Cu converge very slowly with the basis in GW, so where they form a band edge, the gap rests on the DFT code's correction for that basis, and may be off by a few tenths of an eV.", "The numerical error is about ±0.25 eV, mostly from the basis. That error's share from the basis isn't measured for this crystal, but is taken as 40% of the correction, and at least 0.25 eV."], "uncertainty_of_the_calculation": {"band gap": "0.25 eV"}}}, "run_times": {"this_calculation": ["G₀W₀@r²SCAN quasiparticle energies with their ground state (16 atoms, 8 k-points, 709 bands, 100 eV screening cutoff): 59 s on 4 vCPUs (AMD EPYC).", "G₀W₀@r²SCAN quasiparticle energies with their ground state (16 atoms, 3×3×3 k-mesh, 709 bands, 100 eV screening cutoff): 34 s on 16 vCPUs (AMD EPYC).", "G₀W₀@r²SCAN quasiparticle energies without the basis correction, with their ground state (16 atoms, 3×3×3 k-mesh, 709 bands, 100 eV screening cutoff): 2.4 min on 4 vCPUs (Intel Xeon).", "G₀W₀@r²SCAN quasiparticle energies with the basis correction, with their ground state (16 atoms, 3×3×3 k-mesh, 454 bands, 100 eV screening cutoff): 2.6 min on 4 vCPUs (Intel Xeon).", "r²SCAN single point with band energies, 2 runs (16 atoms, 36 k-points): 13 s (bands at 1 k-point) and 15 s (bands at 7 k-points) on 4 vCPUs (AMD EPYC).", "r²SCAN+SOC single point with band energies (16 atoms, 36 k-points, with a search for the band edges over many further k-points): 26 s on 16 vCPUs (AMD EPYC).", "Together these used 42 vCPU-minutes."]}}